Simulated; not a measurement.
{"formula": "OsGe2", "space_group": "C2/m", "property": "relaxed structure and ground state", "method": {"name": "BEEF-vdW", "program": "VASP 6.6.1", "in_general": "The crystal is relaxed with density functional theory in VASP, a plane-wave PAW code, using BEEF-vdW, a nonlocal van der Waals functional that was trained on molecules, solids and surfaces, with spin. DFT starts from a learned potential's guess (PET-MAD or PET-OMat) where that lies near the starting structure, and from the starting structure too where the guess goes far. A few collinear magnetic orders are tried wherever a moment survives, and the relaxation keeps the starting symmetry unless such an order lowers it. All this is at 0 K, for perfectly ordered crystals, without zero-point energy, spin–orbit coupling or a Hubbard U. VASP gives the energies, forces and stresses, and our own optimiser moves the atoms and the cell, with the stress corrected for the finite cutoff."}, "values": {"volume_Å3_per_atom": 16.22, "density_g_per_cm3": 11.45, "formation_energy_eV_per_atom": -0.02, "band_gap_eV": 0.0, "magnetic_order": "none"}, "structure": {"cell": {"a": 9.13, "b": 3.137, "c": 7.786, "beta": 119.18}, "sites": [["Os", "4i", 0.1539, 0, 0.2006], ["Ge", "4i", 0.1442, 0, 0.5322], ["Ge", "4i", 0.3989, 0, 0.1105]], "relaxed_in": "BEEF-vdW", "starting_structure": "a calculated one from the Materials Project", "before_relaxation": {"space_group": "C2/m", "cell": {"a": 9.001, "b": 3.114, "c": 7.716, "beta": 119.21}, "sites": [["Os", "4i", 0.1547, 0, 0.2014], ["Ge", "4i", 0.1439, 0, 0.532], ["Ge", "4i", 0.3987, 0, 0.1086]]}}, "notes_on_the_results": {"notes": ["Relaxed OsGe₂: space group C2/m, 6 atoms in the primitive cell, 16.22 Å³ per atom, 11.45 g/cm³", "Neighbours: Os has 8 Ge at 2.54 to 2.72 Å and 3 Os (1 at 3.02 and 2 at 3.14 Å). Ge1 has 3 Ge (1 at 2.43 and 2 at 2.72 Å) and 3 Os (2 at 2.54 and 1 at 2.63 Å). Ge2 has 5 Os (2 at 2.60, 1 at 2.65 and 2 at 2.72 Å) and 5 Ge (2 at 2.87, 1 at 3.08 and 2 at 3.14 Å).", "Formation energy: −0.020 eV per atom, from hcp Os (space group P6_3/mmc) and Ge (space group Fd-3m).", "Magnetism: no moments. No lower state came from starting with parallel spins.", "Band gap (BEEF-vdW): none, as the valence and conduction bands overlap, by at least 0.10 eV. The density of states at the Fermi level, averaged over about 0.1 eV, is 0.11 per eV per atom."]}, "run_times": {"this_calculation": ["VASP, BEEF-vdW single point, 4 runs (6 atoms): from 28 s (48 k-points, spin-polarised, light settings) to 2.3 min (525 k-points) on 16 vCPUs, summing to 5.7 min.", "The learned potential PET-OMat, finite-difference Hessian to precondition DFT's relaxation, 2 runs (6 atoms): 7 to 9 s each on 4 vCPUs (AMD EPYC).", "VASP, BEEF-vdW relaxation, 2 runs (6 atoms): 2.1 min (108 k-points, 5 steps) and 2.9 min (200 k-points, 3 steps) on 16 vCPUs.", "VASP, BEEF-vdW single point with band energies (6 atoms, 525 k-points, bands at 1,507 k-points): 6.0 min on 16 vCPUs (Intel Xeon).", "Together these used 4.5 vCPU-hours."]}}